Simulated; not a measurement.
{"formula": "HfTi2S", "space_group": "Cmcm", "property": "Bader charges", "method": {"name": "r²SCAN, with Bader's analysis of the density", "program": "our DFT code", "known_error": "In our tests on over 100 crystals, our DFT code's and VASP's mean charges of an element differed by 0.01 e in the median, and by about 0.3 e at most, in perchlorates, where our DFT code's match a calculation with all the electrons."}, "notes": ["A Bader charge is not an oxidation state: in a salt it's usually smaller, and in an alloy it also counts how the atoms share the space.", "Our own script averages the atoms' charges, and gives any maximum of the density on a bond between two like atoms of a non-metal or metalloid to those atoms.", "Electrons between the atoms, as in an electride, count as an atom's unless the density has a maximum there.", "The values leave out spin–orbit coupling."], "values": {"mean_charges_e": {"Hf": 0.63, "Ti": 0.6, "S": -1.83}, "mean_basin_volumes_Å3": {"Hf": 18.4, "Ti": 13.5, "S": 18.9}}, "structure": {"cell": {"a": 3.453, "b": 9.607, "c": 7.759}, "sites": [["Hf", "4c", 0, 0.0511, 0.25], ["Ti", "8f", 0, 0.356, 0.0469], ["S", "4c", 0, 0.7654, 0.25]], "relaxed_in": "r²SCAN", "starting_structure": "a calculated one from the Alexandria database"}, "ground_state": {"method": "r²SCAN", "program": "our DFT code", "energy_above_hull_meV_per_atom": 0, "magnetic_order": "none"}, "run_times": {"this_property": ["Our DFT code, r²SCAN single point with Bader charges (8 atoms, 750 k-points): 40 s on 4 vCPUs (AMD EPYC)."]}}